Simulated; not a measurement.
{"formula": "MgPoO3", "space_group": "Pnma", "property": "relaxed structure and formation energy", "method": {"name": "r²SCAN", "program": "our DFT code", "known_error": "On oxides and halides in our tests, it missed measured formation enthalpies by 0.07 eV per atom and volumes by 1% on average."}, "notes": ["A learned potential took the relaxation's first steps, and DFT finished it. No distortion of lower symmetry was looked for, except any that an order of spins or orbitals brings, so the crystal may be unstable against one.", "The values with spin–orbit coupling rest on a further run, with no atom moved. All the others leave it out. In our tests on six compounds, our DFT code and VASP differed by 0.01 eV per atom on average in the coupling's effect on the formation energy.", "The hull is built from a list of measured and predicted phases of these elements, in the same method. Most of those were relaxed by a learned potential and then loosely by DFT, which in a few left the potential's cell as it was.", "Without spin–orbit coupling, which lowers free atoms of Tl, Pb, Bi and Po, the cohesive energy is too high.", "The density takes Po's mass number as 209.", "A label such as O1 counts that element's sites, in the structure's order.", "Rough estimates, from structures that learned potentials relaxed, put some other structures of this formula higher, and DFT didn't calculate them.", "Nearly all the compounds of Po from which the hull is built are copies of like elements' compounds, so a missing competing phase is likelier than usual.", "Polonium has no stable isotope, so this crystal is radioactive.", "Without spin–orbit coupling, the gap in r²SCAN of a compound of Pb, Bi or Po can be far wider than the real one, as it is in PbTe and Bi₂Te₃.", "With spin–orbit coupling a gap in r²SCAN is usually too narrow, so it needn't be nearer the real one than the gap without."], "values": {"formation_energy_eV_per_atom": -1.849, "energy_above_hull_meV_per_atom": 0, "cohesive_energy_eV_per_atom": 4.33, "band_gap_eV": 3.57, "gap_is_direct": false, "least_direct_gap_eV": 3.63, "density_g_per_cm3": 7.75, "volume_Å3_per_atom": 12.06, "magnetic_order": "none", "formation_energy_with_spin_orbit_eV_per_atom": -1.725, "band_gap_with_spin_orbit_eV": 2.95, "least_direct_gap_with_spin_orbit_eV": 3.02, "dimensions_of_bonding": 3, "is_polar": false, "nearest_neighbours_Å": {"Po–O": 2.05, "Mg–O": 2.07}, "neighbours": {"Mg": "6 O (2 at 2.07, 2 at 2.13 and 2 at 2.14 Å) [MgO₆ octahedron, angles 86 to 94°]", "Po": "8 O (3 at 2.05 to 2.11 and 5 at 2.54 to 2.80 Å)", "O1": "2 Po at 2.05 and 2.54 Å and 2 Mg at 2.07 Å", "O2": "3 Po (1 at 2.11, 1 at 2.67 and 1 at 2.80 Å) and 2 Mg at 2.13 and 2.14 Å"}, "shortest_distances_of_other_pairs_Å": {"Mg–Po": 3.25, "Mg–Mg": 3.82, "Po–Po": 3.86}, "lowest_mixture_of_other_formulas": [{"formula": "PoO2", "space_group": "Pbca", "share_of_atoms": 0.6, "formation_energy_eV_per_atom": -1.09, "structure_is_by_analogy": true}, {"formula": "MgO", "space_group": "Fm-3m", "share_of_atoms": 0.4, "formation_energy_eV_per_atom": -2.973, "structure_is_from": "the Materials Project"}], "energy_above_that_mixture_meV_per_atom": -6}, "structure": {"cell": {"a": 5.894, "b": 7.645, "c": 5.352}, "sites": [["Mg", "4a", 0, 0, 0], ["Po", "4c", 0.0426, 0.25, 0.4895], ["O", "4c", 0.4508, 0.25, 0.6402], ["O", "8d", 0.1792, 0.5605, 0.662]], "relaxed_in": "r²SCAN", "before_relaxation": {"source": "a guess, made by putting other elements into another crystal's structure, with its cell estimated from like compounds, by learned potentials and a fit to DFT's volumes", "space_group": "Pnma", "cell": {"a": 5.936, "b": 7.617, "c": 5.348}, "sites": [["Mg", "4a", 0, 0, 0], ["Po", "4c", 0.0446, 0.25, 0.4895], ["O", "4c", 0.4503, 0.25, 0.641], ["O", "8d", 0.1772, 0.5592, 0.6603]]}}, "notes_on_the_results": {"notes": ["Through its 6 O, Mg shares faces with 2 Po, edges with 4 Po, and corners with 6 Mg (Mg–O–Mg 134 to 137°) and 2 Po. Through its 8 O, Po shares faces with 2 Mg, edges with 4 Mg and 4 Po, and corners with 2 Mg and 6 Po.", "The formation energy is relative to hcp Mg, simple cubic Po and O₂ molecules.", "The PoO₂ in the mixture lies 73 meV per atom below a measured form, which is in space group Fm-3m (COD 1534201).", "The relaxed crystal is itself among the listed phases, one built by analogy with a form of MgSeO₃.", "No moments survive from a start with parallel spins.", "The band gap is indirect, from a point near k = (0, 0, 0.17) to a point near k = (0.02, 0.37, 0.27). The least direct gap lies at a point near k = (0, 0.33, 0.27). Here k is in the reciprocal axes of the conventional cell."]}, "run_times": {"relaxation_and_ground_state": ["The learned potential PET-MAD, first guess at the structure, which DFT may not use (20 atoms): 9 s on 4 vCPUs (AMD EPYC).", "Our DFT code, r²SCAN single point, 3 runs (20 atoms): from 14 s (24 k-points) to 69 s (36 k-points, spin-polarised) on 4 vCPUs (Intel Xeon), summing to 2.0 min.", "Our DFT code, r²SCAN relaxation (20 atoms, 36 k-points, 10 steps): 2.1 min on 4 vCPUs (Intel Xeon).", "Our DFT code, r²SCAN single point with band energies (20 atoms, 36 k-points, bands at 74 k-points): 9 s on 16 vCPUs (Intel Xeon).", "Our DFT code, r²SCAN single point with band energies, 2 runs (20 atoms, 36 k-points): 38 s (bands at 32 k-points) and 53 s (bands at 40 k-points) on 4 vCPUs (Intel Xeon).", "Our DFT code, r²SCAN+SOC single point with band energies, 2 runs (20 atoms, 24 k-points): 90 s (bands at 16 k-points) and 13 min (with a search for the band edges over many further k-points) on 16 vCPUs (Intel Xeon).", "Together these used 4.2 vCPU-hours."]}}